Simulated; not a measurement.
{"formula": "Fe2CrAl", "space_group": "P4/mmm", "property": "relaxed structure and formation energy", "method": {"name": "r²SCAN", "program": "dft", "known_error": "On magnetic metals in our tests, it missed measured formation enthalpies by 0.08 eV per atom and volumes by 2% on average. Its competing phases and elements may have used any of our builds. Put on one zero, their energies agreed within 0.13 meV per atom in nine of ten, but about one magnetic run in fifty ended in another state."}, "notes": ["A learned potential took the relaxation's first steps, and DFT finished it. No distortion of lower symmetry was looked for, except any that an order of spins or orbitals brings, so the crystal may be unstable against one.", "The hull is built from a list of measured and predicted phases of these elements, in the same method. Most of those were relaxed by a learned potential and then loosely by DFT, which in a few left the potential's cell as it was.", "In our tests the cohesive energies of 22 transition metals missed by 0.4 eV per atom on average, and a compound carries its elements' errors in proportion.", "The states at the Fermi level are averaged over about 0.1 eV.", "The relaxed crystal is itself among the listed phases, one from the Materials Project.", "r²SCAN puts the magnetic metals Cr, Fe and Co too low in energy beside many of their compounds, so one that has been made can seem unstable, most of all where that element is among its competing phases. In our tests, the formation energies of CoSb, Co₂P, Zr₂Co, HfCo₂, FeGe, FeSi and Cr₃Si lay about 0.1 to 0.2 eV per atom above measured ones, but those of Pt's alloys with Cr or Fe (CrPt₃, FePt, FePt₃ and Fe₃Pt) lay about as far below.", "r²SCAN can give a metal moments that are too large, or that the real one lacks, and can choose the wrong order."], "caution": "Some of these results are doubtful; see the notes after them.", "values": {"formation_energy_eV_per_atom": 0.049, "energy_above_hull_meV_per_atom": 221, "cohesive_energy_eV_per_atom": 4.05, "band_gap_eV": 0.0, "states_at_fermi_level_per_eV_per_atom": 0.77, "unenhanced_sommerfeld_coefficient_mJ_per_K2_per_mol_of_atoms": 1.81, "density_g_per_cm3": 6.59, "volume_Å3_per_atom": 12.0, "magnetic_order": "antiferromagnetic", "kind_of_order_is_decided_in_this_method": false, "net_moment_μB_per_formula_unit": 0.0, "dimensions_of_bonding": 3, "is_polar": false, "nearest_neighbours_Å": {"Fe–Cr": 2.45, "Fe–Al": 2.55}, "neighbours": {"Fe": "4 Cr at 2.45 Å, 4 Al at 2.55 Å and 5 Fe (1 at 2.69 and 4 at 2.89 Å)", "Cr": "8 Fe at 2.45 Å, 2 Al at 2.87 Å and 4 Cr at 2.89 Å", "Al": "8 Fe at 2.55 Å, 2 Cr at 2.87 Å and 4 Al at 2.89 Å"}, "lowest_mixture_of_other_formulas": [{"formula": "Fe3Al", "space_group": "R-3m", "share_of_atoms": 0.5, "formation_energy_eV_per_atom": -0.188, "structure_is_from": "our own calculations"}, {"formula": "Cr4Al", "space_group": "I4/m", "share_of_atoms": 0.312, "formation_energy_eV_per_atom": -0.113, "structure_is_from": "Alexandria"}, {"formula": "Fe2Al", "space_group": "P-3m1", "share_of_atoms": 0.188, "formation_energy_eV_per_atom": -0.227, "structure_is_from": "Alexandria"}], "energy_above_that_mixture_meV_per_atom": 221}, "measured": ["Measured on Fe2CrAl (L21, Fm-3m): saturation moment per atom 0.417 μB (4.2 K).", "Measured on Fe2CrAl (L2_1, Fm-3m): saturation moment per atom 0.417 μB.", "Measured on Fe2CrAl (Fm-3m): saturation moment per atom 0.3952 μB (2 K, SQUID)."], "structure": {"cell": {"a": 2.891, "c": 5.744}, "sites": [["Fe", "2g", 0, 0, 0.234], ["Cr", "1c", 0.5, 0.5, 0], ["Al", "1d", 0.5, 0.5, 0.5]], "relaxed_in": "r²SCAN", "before_relaxation": {"source": "a calculated one from the Materials Project", "space_group": "P4/mmm", "cell": {"a": 2.823, "c": 5.726}, "sites": [["Fe", "2g", 0, 0, 0.2412], ["Cr", "1c", 0.5, 0.5, 0], ["Al", "1d", 0.5, 0.5, 0.5]]}}, "notes_on_the_results": {"notes": ["The formation energy is relative to ferromagnetic bcc Fe, antiferromagnetic bcc Cr and fcc Al.", "Another structure of this formula, one from the Materials Project in space group Fm-3m, lies 43 meV per atom below the crystal. That structure has a formation energy of 0.006 eV per atom and 12.1 Å³ per atom, and is listed with 4 atoms in its primitive cell. On its own mesh of k-points, that structure's gap is zero in r²SCAN. The Materials Project or the COD lists a sample in that space group.", "The magnetic order is undecided, since the lowest states are too close to rank with confidence."]}, "run_times": {"relaxation_and_ground_state": ["The learned potential PET-OMat, first guess at the structure, which DFT may not use (4 atoms): 10 s on 4 vCPUs (Intel Xeon).", "r²SCAN single point, 29 runs: from 5 s (4 atoms, 726 k-points, light settings) to 25 s (8 atoms, 384 k-points, spin-polarised, light settings) on 4 vCPUs, summing to 5.5 min.", "r²SCAN single point, 4 runs (8 atoms, 2,304 k-points, spin-polarised): 22 to 51 s each on 16 vCPUs, summing to 2.0 min.", "r²SCAN relaxation, 4 runs (4 atoms, spin-polarised): from 11 s (720 k-points, 4 steps) to 71 s (810 k-points, 11 steps) on 4 vCPUs, summing to 1.9 min.", "r²SCAN relaxation, 7 runs (spin-polarised): from 11 s (8 atoms, 400 k-points, 8 steps) to 30 s (4 atoms, 4,096 k-points, 5 steps) on 16 vCPUs, summing to 1.9 min.", "r²SCAN single point, 4 runs (4 atoms, spin-polarised, light settings): from 9 s (648 k-points) to 19 s (576 k-points) on 4 vCPUs, summing to 60 s.", "r²SCAN single point with band energies (8 atoms, 2,304 k-points, bands at 205 k-points, spin-polarised): 15 s on 16 vCPUs (AMD EPYC).", "Together these used 1.7 vCPU-hours."]}}